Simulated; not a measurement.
{"formula": "Ca2MnO4", "space_group": "I4_1/acd", "property": "magnetic ordering temperature, exchange couplings and magnons", "method": {"name": "r²SCAN linear response, with a classical Monte Carlo", "program": "The DFT code and UppASD 6.0.2"}, "notes": ["These values belong to the calculated collinear order, which may well not be the real one, and another order would have others.", "The spins are turned slightly, with all the electrons free to relax, and the energy is mapped on E = −Σ J e·e over pairs of unit vectors, so a positive J favours parallel spins.", "The magnons are from linear spin-wave theory without anisotropy.", "The response leaves out the U with which the crystal was relaxed.", "The Curie–Weiss temperature is much rougher than an ordering temperature, and can have the wrong sign where couplings compete.", "A coupling's neighbours are the number of such pairs that an atom of its first site has, on average.", "With the same couplings, quantum spins S would have mean-field and Curie–Weiss temperatures (S + 1)/S times as large as these classical ones.", "The remaining notes are on the crystal's structure and ground state.", "In our tests on oxides, the gap in r²SCAN with a U missed measured ones by 0.5 eV on average, and was about as often too wide as too narrow.", "r²SCAN+U can choose the wrong magnetic order, or give one to a crystal that really has none."], "caution": "Some of these results are doubtful; see the notes after them.", "values": {"neel_temperature_K": 74, "mean_field_temperature_K": 171, "curie_weiss_temperature_K": -204, "model_keeps_the_order": true, "magnon_bandwidth_meV": 32, "fastest_magnon_speed_km_per_s": 13, "slowest_magnon_speed_km_per_s": 0.69, "mean_spins_with_what_they_induce_μB": {"Mn": 2.95}, "chief_couplings": [{"pair": "Mn–Mn", "distance_Å": 3.66, "neighbours": 4, "spins": "opposed", "J_meV": -12.1}, {"pair": "Mn–Mn", "distance_Å": 5.17, "neighbours": 4, "spins": "parallel", "J_meV": -1.8}, {"pair": "Mn–Mn", "distance_Å": 6.56, "neighbours": 8, "spins": "half opposed", "J_meV": 0.05}, {"pair": "Mn–Mn", "distance_Å": 7.31, "neighbours": 4, "spins": "parallel", "J_meV": 0.7}]}, "measured": ["Measured: Néel temperature 114 K.", "Measured: Néel temperature 113 K (layered perovskite, approximate)."], "structure": {"origin_choice": 2, "cell": {"a": 5.169, "c": 24.134}, "sites": [["Ca", "16d", 0, 0.25, 0.0507], ["Mn", "8a", 0, 0.25, 0.375], ["O", "16d", 0, 0.25, 0.2945], ["O", "16f", 0.2053, 0.4553, 0.125]], "relaxed_in": "r²SCAN+U (U = 1.7 eV on Mn)", "starting_structure": "a calculated one from the Materials Project"}, "ground_state": {"method": "r²SCAN+U", "program": "dft", "energy_above_hull_meV_per_atom": 0, "magnetic_order": "antiferromagnetic"}, "notes_on_the_results": {"notes": ["In this calculation it is an insulator.", "All of one atom's couplings add up to: Mn +44.3 meV. In such a sum each counts as positive where it favours this order. The model fades them out between 7 and 14 Å, and each sum is of the faded ones, though the chief couplings are given whole. In the model, parallel spins lie 49 meV per spin above this order, with the structure held.", "In the model this order is stable against every small turn, so no spiral, canting or other order lies lower.", "In one direction its order has next to no stiffness, since its layers or chains are hardly coupled or since couplings cancel, and a lone layer or chain of such spins never quite orders. So the Monte Carlo's figure is only an estimate: the temperature at which the order spreads across the finite sample that was simulated, or across one of its layers. Whether and where the real crystal orders would depend on its anisotropy and on quantum fluctuations, which are left out.", "The response is on a k-mesh of 64 points, with a smearing of 0.05 eV.", "For Cr, Mn, Fe and Ni, r²SCAN's couplings are usually too strong (judging by Alaei et al., arXiv:2504.15764). Classical spins order too low, which partly hides that in the temperature."]}, "run_times": {"this_property": ["r²SCAN single point (28 atoms, 64 k-points, spin-polarised, light settings): 8 s on 16 vCPUs (AMD EPYC).", "r²SCAN single point with exchange couplings (28 atoms, 64 k-points, spin-polarised): 2.9 min on 16 vCPUs (Intel Xeon).", "UppASD, classical Heisenberg Monte Carlo temperature scan with the model's ground state and spin waves (4 spins and 252 couplings per cell, supercells of some thousands of spins): 5.8 min on 2 vCPUs (AMD EPYC).", "Together these used 60 vCPU-minutes."]}}